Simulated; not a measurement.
{"property": "cleavage", "host": "TaN", "host_structure": "WC-type", "plane": "(1 0 -1 4)", "series": ["The cleavage of WC-type TaN", "The cleavage of WC-type crystals on (1 0 -1 4)"], "definition": "The work of separation is the energy to part the crystal at a cut, per unit area, and so is the sum of the two new faces' energies. The rigid one moves the two sides apart with no atom relaxed, and the traction is its slope with the opening. The cut is the one with the lowest relaxed work that was found in the plane's own cell, and the lowest work also counts any wider cell that was searched. Griffith's toughness is the stress intensity at which a sharp mode-I crack on this plane releases the lowest work, by anisotropic elasticity in plane strain. It is given as a range over the directions of the crack's front. It leaves out lattice trapping and plastic flow, so a ductile metal's real toughness is far higher. The z axis is the plane's normal, so a slab's upper face is (1 0 -1 4).", "method": "r²SCAN in VASP 6.6.1 (a patched build), on 46 atoms that are 16.0 Å thick, in a cell of 2.94 × 10.57 Å, with about 12.5 Å of vacuum once they're apart. The learned potential PET-MAD ranked 4 cuts of the plane's own cell, and searched the lowest for other forms, in 176 relaxations from shakes and bursts of heat. No wider cell was searched. r²SCAN then relaxed the starts that are listed, and every value and structure here is DFT's. No atom was added or removed, and a reconstruction of a longer period would be missed. Forms in which N or O pairs as in a molecule were left out, where there was any other. Proposed forms in which a layer peels off were left out, since in a metastable crystal they begin another phase. So were clean faces on which the search's heat or hard shakes had put an atom on another element's site, or sunk one metal below another, which takes diffusion. The slab's middle, with 12 of its atoms, was held as in the crystal. The rest was relaxed on 32 k-points, and the energy is on 64 k-points, with Methfessel–Paxton smearing of 0.2 eV and, where its faces differ, a dipole correction. A relaxation had that only if the slab has a gap and its two vacuum levels differ by over 1 eV. The closed cell has the same points in the plane, and its cut was opened by lengthening its third vector, with fewer points along that as it opens, which can move the curve's tail by up to 3% of the work. All values are from plane waves to 600 eV and the PAW datasets Ta_sv_GW and N_GW_new. Stresses were corrected for the basis's Pulay stress. Moments, parallel on each face, were tried on any d elements among the atoms that lose bonds, and then also on any C or N that loses about three or more. A magnetic state is given if it's over 4 meV lower, so where moments are just setting in, a traction can be too high by a few per cent of the peak. PBEsol, RPBE and r²SCAN+rVV10 repeated the key energies, and the traction at r²SCAN's peak, as single points on its structures, strained to their own lattices, but for r²SCAN+rVV10, which is on r²SCAN's. The other functionals had the starting moments of r²SCAN's magnetic states, and tried no others. Bader's charges are from critic2. Neighbours are listed out to 2.72 Å, or to 1.22 times the nearest one's distance if that is more, and gaps are those on the k-mesh. There is no spin–orbit coupling, zero-point motion or temperature.", "known_errors": "The main method missed its check against published measurements, most of them taken from abstracts or at second hand: Griffith's toughness was off by 64% (1.3 MPa√m) at the median of 12 measured planes of metallic crystals, and too low in 9, as plastic flow adds to the real one, and the order was right in 60% of the pairs whose measurements differ by over 30%. The plane of lowest toughness was one that is seen to cleave most readily in 36 of 47 crystals. In a sample of planes, a finer k-mesh or a thicker slab moved the work by under 1%, but by 3% where a face reconstructs deeply. Single points in a second code, our DFT code, on the same structures gave most works within 2%, and all within about 4%. With dispersion a slab still attracts its images: twice the vacuum raised such functionals' works by up to 0.013 J/m², which is 3% of a layered crystal's. A harder search of the wider cells was then added wherever a wider form competes, except in metallic elements, but such a plane may have a still lower one. The traction is that of the cut of the lowest rigid work, and on the learned potential another cut's peak is over 10% lower in 4% of planes.", "doubts": ["Some of these results are doubtful; see the notes after them."], "rigid_work_of_separation_J_per_m2": {"r2SCAN": 10.56, "PBEsol": 10.52, "RPBE": 8.88, "r2SCAN+rVV10": 11.31}, "relaxed_work_of_separation_J_per_m2": {"r2SCAN": 6.76, "PBEsol": 7.05, "RPBE": 5.53, "r2SCAN+rVV10": 7.53}, "agreement_on_the_lowest_work": "The methods span 2 J/m², or 30% of their mean size.", "peak_traction_GPa": {"r2SCAN": 81.3, "PBEsol": 80.3, "RPBE": 70.5, "r2SCAN+rVV10": 83.3}, "agreement_on_the_traction": "The methods span 12.8 GPa, or 16% of their mean size.", "opening_at_the_peak_r2SCAN_ang": 0.54, "Griffith_toughness_r2SCAN_MPa_sqrt_m": [2.2, 2.22], "stiffness_along_the_normal_r2SCAN_GPa": 834, "cut": {"bonds_broken_in_the_cell": "12 Ta–N of 2.23 Å", "outermost_atoms": "1 Ta on the upper face and 1 N on the lower", "gap_between_its_atomic_planes_ang": 0.23, "bonds_broken_per_nm2": 38.7, "rigid_work_per_broken_bond_r2SCAN_eV": 1.7}, "perfect_crystal_r2SCAN": {"space_group": "P-6m2 (187)", "conventional_cell_to_which_the_indices_refer": {"a_ang": 2.936, "c_ang": 2.885, "gamma": 120.0}, "atoms": [{"element": "N", "neighbours_ang": "6 Ta at 2.226", "bader_charge_e": -1.63}, {"element": "Ta", "neighbours_ang": "6 N at 2.226", "bader_charge_e": 1.63}]}, "rigid_opening_r2SCAN": {"columns": ["opening_ang", "energy_J_per_m2", "traction_GPa", "largest_moment_muB"], "rows": ["0 | 0.0 | 0.01 | –", "0.15 | 0.362 | 44.5 | –", "0.3 | 1.235 | 69.2 | –", "0.45 | 2.366 | 79.8 | –", "0.54 | 3.092 | 81.3 | –", "0.6 | 3.578 | 80.9 | –", "0.8 | 5.13 | 72.8 | –", "1.05 | 6.735 | 55.5 | –", "1.4 | 8.242 | 32.2 | 0.34", "1.9 | 9.355 | 14.8 | 0.36", "2.6 | 10.038 | 6.32 | 0.45", "3.6 | 10.421 | 2.03 | 0.48", "apart | 10.558 | – | 0.5"]}, "starts_on_the_coarser_mesh_r2SCAN": [{"start": "the rigid cut", "cut": {"bonds_broken_in_the_cell": "12 Ta–N of 2.23 Å", "outermost_atoms": "1 Ta on the upper face and 1 N on the lower", "shape": "the sides interlock by 0.46 Å"}, "work_J_per_m2": 7.6}, {"start": "the rigid cut", "work_J_per_m2": 7.82}, {"start": "the rigid cut", "cut": {"bonds_broken_in_the_cell": "12 Ta–N of 2.23 Å", "outermost_atoms": "1 N on the upper face and 1 Ta on the lower", "gap_between_its_atomic_planes_ang": 0.46}, "work_J_per_m2": 7.94}, {"start": "the potential's lowest", "cut": {"bonds_broken_in_the_cell": "12 Ta–N of 2.23 Å", "outermost_atoms": "1 Ta on the upper face and 1 N on the lower", "shape": "the sides interlock by 0.46 Å"}, "work_J_per_m2": 6.9}, {"start": "the potential's lowest", "work_J_per_m2": 6.84}, {"start": "the potential's lowest", "cut": {"bonds_broken_in_the_cell": "12 Ta–N of 2.23 Å", "outermost_atoms": "1 N on the upper face and 1 Ta on the lower", "gap_between_its_atomic_planes_ang": 0.46}, "work_J_per_m2": 7.06}, {"start": "a trial of moments", "cut": {"bonds_broken_in_the_cell": "12 Ta–N of 2.23 Å", "outermost_atoms": "1 Ta on the upper face and 1 N on the lower", "shape": "the sides interlock by 0.46 Å"}, "work_J_per_m2": 6.83}, {"start": "a trial of moments that has some on C or N", "cut": {"bonds_broken_in_the_cell": "12 Ta–N of 2.23 Å", "outermost_atoms": "1 Ta on the upper face and 1 N on the lower", "shape": "the sides interlock by 0.46 Å"}, "work_J_per_m2": 6.83}, {"start": "a trial of moments", "work_J_per_m2": 6.76, "ended": "as the one given"}, {"start": "a trial of moments that has some on C or N", "work_J_per_m2": 6.76}, {"start": "a shake of the best", "work_J_per_m2": 6.76}], "relaxed_slab_r2SCAN": {"work_function_eV": {"upper_face": 4.52, "lower_face": 4.05}, "moment_muB_per_cell": 1.31, "outermost_atoms_of_the_upper_face": [{"element": "Ta", "depth_ang": 0.0, "moved_outwards_ang": -0.1, "moved_sideways_ang": 0.1, "neighbours_ang": "1 N at 2.164, 2 N at 2.219", "bader_charge_e": 0.89, "moment_muB": 0.56}, {"element": "Ta", "depth_ang": 0.57, "moved_outwards_ang": 0.03, "moved_sideways_ang": 0.19, "neighbours_ang": "2 N at 2.216, 1 N at 2.307", "bader_charge_e": 0.88, "moment_muB": 0.03}, {"element": "N", "depth_ang": 0.59, "moved_outwards_ang": -0.22, "moved_sideways_ang": 1.74, "neighbours_ang": "1 Ta at 1.912, 2 Ta at 2.053", "bader_charge_e": -1.49, "moment_muB": 0.02}, {"element": "Ta", "depth_ang": 1.06, "moved_outwards_ang": 0.23, "moved_sideways_ang": 0.26, "neighbours_ang": "2 N at 2.053, 2 N at 2.241, 1 N at 2.599", "bader_charge_e": 1.54, "moment_muB": 0.06}, {"element": "N", "depth_ang": 1.18, "moved_outwards_ang": -0.12, "moved_sideways_ang": 0.06, "neighbours_ang": "1 Ta at 2.119, 2 Ta at 2.178, 2 Ta at 2.219", "bader_charge_e": -1.62, "moment_muB": 0.01}], "outermost_atoms_of_the_lower_face": [{"element": "N", "depth_ang": 0.0, "moved_outwards_ang": -0.18, "moved_sideways_ang": 2.77, "neighbours_ang": "2 Ta at 2.107, 2 Ta at 2.174, 2 N at 2.681", "bader_charge_e": -1.61, "moment_muB": 0.0}, {"element": "Ta", "depth_ang": 0.52, "moved_outwards_ang": -0.23, "moved_sideways_ang": 1.56, "neighbours_ang": "1 N at 1.923, 2 N at 2.107, 2 N at 2.147", "bader_charge_e": 2.18, "moment_muB": 0.0}, {"element": "N", "depth_ang": 0.73, "moved_outwards_ang": -0.21, "moved_sideways_ang": 0.19, "neighbours_ang": "2 Ta at 1.986, 1 Ta at 2.060, 1 N at 2.638", "bader_charge_e": -1.39, "moment_muB": 0.01}, {"element": "Ta", "depth_ang": 0.93, "moved_outwards_ang": 0.05, "moved_sideways_ang": 0.25, "neighbours_ang": "2 N at 2.174, 1 N at 2.184, 2 N at 2.308", "bader_charge_e": 1.48, "moment_muB": 0.05}, {"element": "N", "depth_ang": 1.17, "moved_outwards_ang": 0.04, "moved_sideways_ang": 0.07, "neighbours_ang": "2 Ta at 2.147, 2 Ta at 2.224, 1 Ta at 2.274", "bader_charge_e": -1.67, "moment_muB": 0.0}], "structure": {"cell_ang": [[2.936, 0.0, 0.0], [0.0, 10.571, 0.0], [0.0, 0.0, 28.2]], "atoms_ang": ["N -4.403 -7.237 6.425", "Ta 2.937 1.916 6.947", "N -2.935 -2.209 7.151", "Ta 2.937 4.643 7.351", "N -1.467 0.490 7.596", "Ta 4.405 7.287 7.947", "N 0.001 2.865 8.619", "Ta 5.872 9.769 8.655", "N 1.469 5.272 9.017", "Ta 7.340 12.224 9.551", "N 2.937 7.752 9.717", "Ta 8.808 14.718 10.217", "N 4.405 10.194 10.377", "Ta 10.276 17.143 10.846", "N 5.872 12.649 11.149", "Ta 11.744 19.573 11.529", "N 7.340 15.109 11.813", "Ta 13.212 22.014 12.263", "N 8.808 17.544 12.494", "Ta 14.680 24.460 12.957", "N 10.276 19.990 13.188", "Ta 16.148 26.906 13.650", "N 11.744 22.436 13.882", "Ta 17.616 29.352 14.344", "N 13.212 24.882 14.575", "Ta 19.084 31.798 15.038", "N 14.680 27.328 15.269", "Ta 20.552 34.244 15.732", "N 16.148 29.774 15.963", "Ta 22.020 36.693 16.398", "N 17.616 32.214 16.677", "Ta 23.488 39.139 17.128", "N 19.084 34.671 17.334", "Ta 24.955 41.584 17.861", "N 20.552 37.108 17.976", "Ta 26.423 44.054 18.502", "N 22.020 39.528 18.714", "Ta 27.891 46.520 19.153", "N 23.488 42.058 19.453", "Ta 29.359 48.934 19.927", "N 24.955 44.564 20.092", "Ta 30.827 51.626 20.817", "N 26.423 46.961 20.700", "Ta 32.295 54.003 21.306", "N 26.423 50.272 21.292", "Ta 33.763 56.357 21.878"]}}, "notes_on_the_results": {"doubts": ["The clean slab's relaxation reaches its held middle, whose bonds changed by up to 1.8% and whose forces reach 0.5 eV/Å. So a thicker slab may give a lower work.", "r²SCAN gave the host's atoms at the faces moments of up to 0.56 μB, though the crystal isn't a magnet. It tends to overstate metals' magnetism.", "Even in the plane's own cell, the clean faces are a reconstruction that the search found, and which may need heat to form. Relaxed as they were cut, their work without spin is 0.77 J/m², or 11%, higher."]}, "run_times": ["r²SCAN relaxation of the crystal, in VASP (2 atoms): 229 s on 16 vCPUs (AMD EPYC).", "a search of cuts and their faces on the learned potential PET-MAD (46 atoms): 750 s on 16 vCPUs (AMD EPYC).", "r²SCAN relaxation of a slab, in VASP, 12 runs (46 atoms): 4,049 to 11,632 s each on 32 vCPUs (AMD EPYC, Intel Xeon).", "r²SCAN relaxation of a slab, from a shake, in VASP (46 atoms): 6,939 s on 32 vCPUs (AMD EPYC).", "r²SCAN single point of a slab, in VASP, 6 runs (46 atoms): 2,192 to 8,289 s each on 32 vCPUs (AMD EPYC).", "r²SCAN single point of the closed cell, in VASP (46 atoms): 2,528 s on 32 vCPUs (AMD EPYC).", "r²SCAN single point of a partly opened cut, in VASP, 11 runs (46 atoms): 1,719 to 10,189 s each on 32 vCPUs (AMD EPYC, Intel Xeon).", "PBEsol relaxation of the crystal, in VASP (2 atoms): 56 s on 16 vCPUs (AMD EPYC).", "PBEsol single point of the closed cell, in VASP (46 atoms): 1,420 s on 32 vCPUs (Intel Xeon).", "PBEsol single point of a slab, in VASP, 4 runs (46 atoms): 3,514 to 14,813 s each on 32 vCPUs (AMD EPYC, Intel Xeon).", "PBEsol single point of a partly opened cut, in VASP (46 atoms): 2,234 s on 32 vCPUs (AMD EPYC).", "RPBE relaxation of the crystal, in VASP (2 atoms): 53 s on 16 vCPUs (AMD EPYC).", "RPBE single point of the closed cell, in VASP (46 atoms): 2,832 s on 32 vCPUs (Intel Xeon).", "RPBE single point of a slab, in VASP, 3 runs (46 atoms): 3,717 to 9,973 s each on 32 vCPUs (AMD EPYC, Intel Xeon).", "RPBE single point of a partly opened cut, in VASP (46 atoms): 1,979 s on 32 vCPUs (AMD EPYC).", "r²SCAN+rVV10 single point of the closed cell, in VASP (46 atoms): 1,785 s on 32 vCPUs (Intel Xeon).", "r²SCAN+rVV10 single point of a slab, in VASP, 3 runs (46 atoms): 4,558 to 10,139 s each on 32 vCPUs (AMD EPYC, Intel Xeon).", "r²SCAN+rVV10 single point of a partly opened cut, in VASP (46 atoms): 2,508 s on 32 vCPUs (AMD EPYC).", "r²SCAN phonons and stiffness of the unstrained crystal, in VASP (32 atoms): 5,324 s on 32 vCPUs (AMD EPYC)."]}